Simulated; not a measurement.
{"formula": "Cu2Ga2Se3S", "space_group": "C2", "property": "Pockels effect", "method": {"name": "r²SCAN perturbation theory for χ⁽²⁾, the Raman tensors, the Born charges and the vibrations at Γ, in a clamped cell at 0 K and at low optical frequency", "program": "The DFT code, with our own scripts for combining those by Veithen, Gonze and Ghosez's formula", "known_error": "In our tests on three crystals whose gaps in r²SCAN are under 1.5 eV, CdSe's r was 0.9 times the measured one, GaAs's 1.4 times, and CuCl's had the wrong sign."}, "notes": ["r is in Voigt's notation, with x along a, y along b and z normal to both. Symmetry gives the entries that aren't listed, and all change sign in the inverted crystal.", "Each largest value is over all polarisations of the light and directions of the field. The field's sense, which isn't given, is the one that makes r positive, and its parts' signs follow that.", "A field E changes the refractive index n by −n³rE/2.", "Copper's filled 3d levels lie too high in r²SCAN, which often makes the gap far too narrow, so the electrons' response may be several times too large.", "The electrons' and the ions' parts are given for the six largest entries only.", "The remaining notes are on the crystal's structure and ground state.", "r²SCAN puts Cu's and Ag's filled d levels too high, so such a compound's gap is typically 0.6 to 1.1 eV too narrow, and can close."], "values": {"largest_r_pm_per_V": 3.91, "largest_n3r_pm_per_V": 105, "largest_n3r_over_the_permittivity_along_the_field_pm_per_V": 9.24, "of_the_largest_r": {"light_polarised": "at θ = 42° from z and φ = 63° from x", "field": "at θ = 39° from z and φ = 64° from x", "electrons_part_pm_per_V": 3.24, "ions_part_pm_per_V": 0.67, "clamped_permittivity_along_the_field": 11.4, "vibrations_that_give_most": [{"frequency_cm-1": 205, "part_pm_per_V": -0.3, "kinetic_energy": "52% on Se, 34% on Ga and 10% on S"}, {"frequency_cm-1": 320, "part_pm_per_V": 0.29, "kinetic_energy": "76% on S and 20% on Ga"}, {"frequency_cm-1": 187, "part_pm_per_V": 0.24, "kinetic_energy": "81% on Se and 17% on Cu"}]}, "r_pm_per_V": {"r43": -2.51, "r32": -2.46, "r63": -2.23, "r12": 2.19, "r52": -2.05, "r41": -2.02, "r61": 1.96, "r22": -0.38}, "electrons_parts_pm_per_V": {"r43": -2.08, "r32": -2.04, "r63": -1.71, "r12": 1.56, "r52": -1.69, "r41": -1.7}, "ions_parts_pm_per_V": {"r43": -0.43, "r32": -0.43, "r63": -0.52, "r12": 0.62, "r52": -0.36, "r41": -0.32}, "refractive_indices_for_light_polarised": {"at θ = 69° from z and φ = 180° from x": 2.971, "along b": 2.978, "at θ = 21° from z and φ = 0° from x": 3.007}}, "structure": {"cell": {"a": 12.236, "b": 5.542, "c": 5.526, "beta": 116.53}, "sites": [["Cu", "4c", 0.1177, 0, 0.8518], ["Ga", "4c", 0.1232, 0.4804, 0.3787], ["Se", "2a", 0, 0.7396, 0], ["Se", "4c", 0.2502, 0.735, 0.7568], ["S", "2b", 0, 0.2409, 0.5]], "relaxed_in": "r²SCAN", "starting_structure": "a calculated one from the Open Quantum Materials Database"}, "ground_state": {"method": "r²SCAN", "program": "dft", "energy_above_hull_meV_per_atom": 4, "magnetic_order": "none"}, "notes_on_the_results": {"notes": ["The electrons' response keeps r²SCAN's own gap, which is about 0.7 eV on its k-mesh, though a mesh can miss the band edges. The cell is clamped, as above its acoustic resonances, so the part that a piezoelectric strain adds is left out.", "The product n³r is largest for about the same light and field as r.", "The ratio of n³r to the clamped permittivity along the field is largest for about the same light and field as r."]}, "run_times": {"this_property": ["r²SCAN DFPT Raman tensors and χ⁽²⁾ with their ground state (8 atoms, 4×4×4 k-mesh, 8×8×8 k-mesh for the density and further k-points of its own for the field's response): 16 min on 16 vCPUs (AMD EPYC).", "r²SCAN DFPT Γ-point phonons, permittivity and Born charges with their ground state (8 atoms, 245 k-points, further k-points of its own for the field's response): 2.4 min on 16 vCPUs (AMD EPYC).", "Together these used 5.0 vCPU-hours."]}}